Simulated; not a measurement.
{"formula": "KRuP", "space_group": "P4/nmm", "property": "Mössbauer parameters", "of": {"nucleus": "99Ru"}, "method": {"name": "r²SCAN+rVV10", "program": "dft", "known_error": "In our tests its isomer shifts missed 11 measured ones by 0.06 mm/s on average, of a range of 1.9."}, "notes": ["The parameters are for atoms at rest. Velocities are for the γ ray of 89.4 keV. The coupling is eQVzz, for the excited level's tabulated quadrupole moment Q of +231 mb (Stone, IAEA, INDC(NDS)-0833, 2021).", "The isomer shift is against Ru metal, from the density at the nucleus by a straight line that is fitted to the measured shifts of 11 sites. Four of those are complex ions, which we calculated in salts of our own choice. We haven't compared this nucleus's calculated couplings with measured ones."], "values": {"sites": {"Ru": {"isomer_shift_mm_per_s": -0.37, "quadrupole_coupling_mm_per_s": 0.54, "Vzz_1e21_V_per_m2": 6.93, "asymmetry": 0, "Vzz_axis": "along c"}}}, "structure": {"origin_choice": 2, "cell": {"a": 4.017, "c": 10.07}, "sites": [["K", "2c", 0.25, 0.25, 0.2844], ["Ru", "2a", 0.75, 0.25, 0], ["P", "2c", 0.25, 0.25, 0.8865]], "relaxed_in": "r²SCAN+rVV10", "starting_structure": "a calculated one, made by putting other elements into a structure from the Materials Project or the Crystallography Open Database and relaxing it with the learned potential PET-OMat"}, "ground_state": {"method": "r²SCAN+rVV10", "program": "dft", "energy_above_hull_meV_per_atom": 0, "magnetic_order": "none"}, "notes_on_the_results": {"notes": ["By Löwdin's projections, Ru's d orbitals hold 7.55 electrons, and dxy + dx²−y² − (dxz + dyz)/2 − dz² is −0.32, with z along the axis of Vzz. These counts move charge from anions to cations, so they compare only between sites with like neighbours, and to about 0.03 electron. A positive imbalance makes Vzz more positive, but uneven p orbitals, which aren't counted, often outweigh it."]}, "run_times": {"this_property": ["r²SCAN+rVV10 single point with electric field gradients (6 atoms, 2,400 k-points): 10 s on 16 vCPUs (Intel Xeon).", "r²SCAN+rVV10 single point with electric field gradients (6 atoms, 1,152 k-points): 25 s on 4 vCPUs (Intel Xeon).", "r²SCAN+rVV10 single point (6 atoms, 576 k-points): 20 s on 4 vCPUs (Intel Xeon).", "Together these used 5.7 vCPU-minutes."]}}